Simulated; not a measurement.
{"property": "capture of carriers at a defect's level", "host": "α-quartz SiO₂", "formula": "SiO2", "space_group": "P3_221", "defect": "Hf on a site of Si next to a vacancy of O", "symbol": "Hf_Si–v_O", "level": "(+2/+1)", "method": "Every value is calculated by DFT, and not measured, in our plane-wave PAW DFT code. Each is under its method's name: the screened hybrid HSE06; DD-r²SCAN, which is r²SCAN with a share of 1/ε∞ = 0.417 of unscreened exact exchange; the middle-range hybrid HISS; or plain r²SCAN, whose gap is too narrow. The cell has 144 sites, on r²SCAN's lattice, with one mean-value k-point and smooth cutoffs centred on 510 eV (HSE06 and HISS) and 540 eV (DD-r²SCAN and r²SCAN). Each charge's start came from a search of many sites, shapes and spins in r²SCAN and HSE06, on an earlier build. HSE06 relaxed those starts. To find two states that a downhill path joins, one charge's structure is then given the other charge and relaxed. Each method relaxed both states at those spins, and followed each along the line through the minima, with closed shells kept unpolarised. Lower electronic states were searched for at both minima's structures, and not at the other points. The points take a looser SCF tolerance than the default, which moved a test's energy by under 0.2 meV. Where the carrier leaves its orbital on the defect, the difference of the two curves is extended as a straight line. Levels have Kumagai and Oba's correction (Phys. Rev. B 89, 195205), and count from that method's own band edges. The ions beyond the cell are added, as a second vibration that a point charge displaces, to the relaxation energies, Huang–Rhys factors, light, barriers and cross-sections. Cross-sections follow Alkauskas, Yan and Van de Walle (Phys. Rev. B 90, 075202), on each method's anharmonic curves. All take HSE06's electron–phonon coupling with the bands within 26 meV of the edge, uncorrected for the cell's charge, and a point charge's Sommerfeld factor at HSE06's harmonic mean mass. That analysis is by our own code. There is no spin–orbit coupling, dispersion term, vibrational entropy or narrowing of the gap by vibrations.", "lab_check": {"result": "This kind missed most of the marks that were set before it was compared with measurements. Only its levels passed. The figures are HSE06's, mostly for Si, Ge and GaN, and no gate oxide or silicon nitride was checked.", "levels": "Passed in HSE06 and DD-r²SCAN, and missed in the other two. 55 of 57 were found, and missed by 0.13 eV on average (10% of the gap), and by up to 0.67. DD-r²SCAN's missed by 0.13, HISS's by 0.18 and r²SCAN's by 0.28. Differences within a host missed by 0.14 eV, which is 90% of their mean size, though those over 0.2 eV had the right sign in 93% of pairs. The only three in oxides (Ga₂O₃ and ZnO) were all about 0.4 eV too shallow (34 to 71% of their depth). HSE06's gaps of GaN and AlN are 8% too narrow, and the other hybrids' 5 to 16% too wide. Oxides' gaps may be further off.", "relaxation_energies": "Missed. 20 were too large by 0.17 eV on average (53% of the measured mean), as an offset and not a factor, and the other hybrids' were larger still. In GaN about 0.07 eV of that comes from how the measured ones are defined. Changes within a host were good to 28%, and those over 0.1 eV had the right sign in 96% of pairs. Ten phonon energies were 37% too low, largely as they leave out the ions beyond the cell.", "light": "Missed. All 16 energies were too low, by 0.45 eV on average (17%; DD-r²SCAN's missed by 12% and HISS's by 11%) and by up to 1.3 in ZnO, though changes over 0.2 eV within a host all had the right sign. Ten widths in GaN were within 11% on average, but their order was unreliable.", "cross_sections": "Missed badly. 30 of 44 got a value. The 16 that release under three times their relaxation energy were off by a median factor of 10, and by up to 10⁵. The other 14 were off by a median factor of about 6,000, and by up to 10¹⁰ or more, nearly all too low, as were all 7 at attractive centres.", "barriers": "Missed. The cross-sections' own had a value for only 11, which missed by 0.02 eV on average, or as much as their size. Of the 16 classical barriers on the curves, 8 were under 0.1 eV, and the rest were 0.12 to 2.3 eV. So a high barrier or a small cross-section here doesn't show that the real capture is slow."}, "known_error": "A random sample, of 69 levels of 25 defects, was repeated in HSE06 in a cell about twice as large, at one k-point. In gaps over 2 eV the levels moved by 0.3% of the gap on average, the relaxation energies by 1.5% of their mean and the barriers by 5% of theirs. In narrower gaps those were 1.3%, 7% and 27%, the last mostly in a few cases. Cross-sections typically moved under twofold, but at worst by over 10⁵ (in Ge). By the later, fuller set of those repeats, about one in nine distances between the minima, and one in seven Huang–Rhys factors, moved by 10% or more. Searching 26 crossings in all coordinates changed their barriers by about 20% of their mean, and lowered 5 by over 0.1 eV. In a small cell, VASP's HSE06 repeated 172 sums of the two relaxation energies to 0.3% of their mean in the wider gaps, and to 0.5% in the narrower. In one more it ended in another electronic state, and was 55% higher. A barrier that rests on an extended curve is rough. Searching 61 defects again, with three times the random moves, found a lower state at 7 of their 183 stable charges (4%).", "definitions": "Q is the mass-weighted distance along the straight line from the higher charge's minimum (x = 0) to the lower's (x = 1). A charge's relaxation energy is its energy at the other's structure above its own minimum. Its phonon energy is from the cell's curvature along Q about that minimum, and its Huang–Rhys factor counts the phonons in its relaxation. A barrier on the curves is the least classical energy at which the two states meet, with the carrier at its band's edge. Tunnelling or a crossing off the line can make a real activation energy far lower, and a repulsive centre's field adds to it. Marcus's is (released − λ)²/4λ, for the mean relaxation energy λ, where the two are within twofold. A capture is inverted if it releases more than the final charge's relaxation energy. Light's energies are vertical ones, between the level and that band's edge. They're given where they lie in the gap and both charges keep the carrier on the defect, and don't show that it glows. A width is at half height, for a Gaussian. It takes one vibration along the line for all those in the cell, and so is narrower than they would give wherever soft and stiff ones both take part. A cross-section is for direct capture by many phonons alone, into one final structure, and is the coefficient over √(3kT/m), with the density-of-states mass. It leaves out capture through excited or hydrogen-like states, other vibrations, Auger capture and light, so a real one can be far larger. The carrier is taken to be in its band, though many oxides trap holes by themselves. A host's atom between the sites, with an empty site beside it, has sometimes just swung aside by about 1 Å, with its bonds whole. A small v is a vacancy.", "notes_with_values_in_HSE06_unless_they_name_another_method": ["Some of these results are doubtful; see the notes after them."], "band_gap_eV": {"HSE06": 7.82, "DD-r²SCAN": 10.58, "HISS": 8.97, "r²SCAN": 6.61}, "level_above_valence_band_eV": {"HSE06": 3.23, "DD-r²SCAN": 4.82, "HISS": 3.95, "r²SCAN": 2.26}, "distance_between_the_minima_u½Å": {"HSE06": 10.28, "DD-r²SCAN": 10.37, "HISS": 11.55, "r²SCAN": 10.54}, "longest_move_of_an_atom_Å": {"HSE06": 1.17, "DD-r²SCAN": 1.2, "HISS": 1.19, "r²SCAN": 1.16}, "part_of_each_relaxation_energy_from_ions_beyond_the_cell_eV": 0.33, "states": [{"charge": 2, "net_spin_μB": 0, "structure_in_HSE06": "One Si lies between the sites, with 4 O at 1.58 to 1.78 Å. One Hf lies 0.64 Å from a 4-fold site of Si, with 3 O at 1.85 to 1.88 Å. A 2-fold site of O is empty, 3.02 Å from the Si and 1.23 Å from the Hf. A 4-fold site of Si is empty, 1.41 Å from the Si and 2.73 Å from the Hf. The two empty sites are 1.62 Å apart. Those two atoms are 4.13 Å apart.", "relaxation_energy_eV": {"HSE06": 3.73, "DD-r²SCAN": 4.08, "HISS": 4.04, "r²SCAN": 3.39}, "phonon_energy_meV": {"HSE06": 47, "DD-r²SCAN": 50, "HISS": 43, "r²SCAN": 44}, "Huang_Rhys_factor": {"HSE06": 75.0, "DD-r²SCAN": 78.0, "HISS": 88.0, "r²SCAN": 72.0}}, {"charge": 1, "net_spin_μB": 1, "structure_in_HSE06": "One Hf lies 0.35 Å from a 4-fold site of Si, with 3 O at 1.88 Å. A 2-fold site of O is empty, 1.31 Å from the Hf.", "relaxation_energy_eV": {"HSE06": 1.79, "DD-r²SCAN": 1.68, "HISS": 1.95, "r²SCAN": 1.87}, "phonon_energy_meV": {"HSE06": 27, "DD-r²SCAN": 27, "HISS": 25, "r²SCAN": 26}, "Huang_Rhys_factor": {"HSE06": 57.0, "DD-r²SCAN": 52.0, "HISS": 68.0, "r²SCAN": 62.0}}], "electron_capture": {"reaction": "Hf_Si–v_O(+2) + e⁻ → Hf_Si–v_O(+1)", "centre": "attractive", "energy_released_eV": {"HSE06": 4.59, "DD-r²SCAN": 5.77, "HISS": 5.02, "r²SCAN": 4.34}, "barrier_on_the_curves_eV": {"HSE06": "over 2.5", "DD-r²SCAN": "over 2.5", "HISS": "over 2.5", "r²SCAN": "over 2.5"}, "Marcus's_barrier_eV": {"r²SCAN": 0.28}, "emitted_light_eV": {"HSE06": 2.81, "DD-r²SCAN": 4.08, "HISS": 3.07, "r²SCAN": 2.48}, "its_width_at_0_K_eV": {"HSE06": 0.49, "DD-r²SCAN": 0.49, "HISS": 0.49, "r²SCAN": 0.49}, "absorbed_light_that_frees_the_carrier_eV": {"DD-r²SCAN": 9.84}, "doubts_on_the_cross_section": "An attractive centre often captures much faster through its hydrogen-like states.", "direct_multiphonon_cross_section_at_300_K_cm²": {"HSE06": "under 1e-24", "DD-r²SCAN": "under 1e-24", "HISS": "under 1e-24", "r²SCAN": 4e-23}, "in_HSE06": {"coupling_eV_per_u½Å": 0.1, "coupling_taken_at": "Hf_Si–v_O(+1)", "Sommerfeld_factor_at_300_K": 51.0}}, "hole_capture": {"reaction": "Hf_Si–v_O(+1) + h⁺ → Hf_Si–v_O(+2)", "centre": "repulsive", "energy_released_eV": {"HSE06": 3.23, "DD-r²SCAN": 4.82, "HISS": 3.95, "r²SCAN": 2.26}, "barrier_on_the_curves_eV": {"HSE06": 0.05, "HISS": 0.0}, "Marcus's_barrier_eV": {"r²SCAN": 0.01}, "emitted_light_eV": {"DD-r²SCAN": 0.74}, "absorbed_light_that_frees_the_carrier_eV": {"HSE06": 5.02, "DD-r²SCAN": 6.5, "HISS": 5.9, "r²SCAN": 4.13}, "doubts_on_the_cross_section": "A point charge overstates the repulsion of so heavy or weakly screened a carrier.", "direct_multiphonon_cross_section_at_300_K_cm²": {"HSE06": "under 1e-24", "DD-r²SCAN": "under 1e-24", "HISS": 1.8e-24, "r²SCAN": "under 1e-24"}, "in_HSE06": {"coupling_eV_per_u½Å": 0.0029, "coupling_taken_at": "Hf_Si–v_O(+2)", "Sommerfeld_factor_at_300_K": 4.2e-10}}, "agreement_between_methods": {"the_level_lies": {"in the gap's lower half": "HSE06, DD-r²SCAN, HISS and r²SCAN"}, "the_lower_barrier_on_the_curves_is": {"the hole's": "HSE06, DD-r²SCAN, HISS and r²SCAN"}, "the_electron's_capture_is": {"inverted": "HSE06, DD-r²SCAN, HISS and r²SCAN"}, "the_hole's_capture_is": {"not inverted": "HSE06, HISS and r²SCAN", "inverted": "DD-r²SCAN"}, "range_of_λ_among_the_hybrids_as_percent_of_its_mean": 8}, "atoms_in_HSE06": {"orbital_that_takes_the_carrier": "By Löwdin's projections at x = 0.5 and one k-point, which can make like atoms differ, it has 60% on Hf1 (mostly d) and 17% on Si1 (mostly p), and 0% on the half of the atoms that is furthest from the defect.", "bonds_and_near_distances_that_change_most_Å_from_+2_to_+1": ["Si1–O4 1.783 → 3.373", "Si1–Hf1 4.130 → 3.024", "O4–Si3 1.787 → 1.620", "O4–Si2 1.781 → 1.617", "Si4–O9 1.644 → 1.610", "O5–Hf1 1.851 → 1.884", "O8–Si2 1.586 → 1.613"], "shortest_distances_between_a_vacancy's_neighbours_Å": ["Si–Hf 4.13 → 3.02 (3.06 in the perfect crystal)"], "columns": "atom | place at x = 0, in Å from the defect's middle | move to x = 1, in Å | moments at x = 0 and 1, in μB | Bader charges likewise", "nearest_atoms": ["Si1 | -1.31 1.01 -1.36 | 0.74 -0.51 0.76 | 0.00 0.38 | 3.32 2.66", "Hf1 | 1.27 -1.13 1.06 | -0.21 -0.17 0.14 | 0.00 0.33 | 2.70 2.56", "O1 | -1.62 1.61 0.07 | 0.21 -0.08 0.18 | 0.00 0.07 | -1.68 -1.67", "O2 | -1.63 -0.55 -1.37 | 0.26 -0.25 0.31 | 0.00 0.08 | -1.67 -1.66", "O3 | 0.24 1.17 -1.75 | 0.19 -0.12 0.06 | 0.00 0.06 | -1.67 -1.67", "O4 | -2.22 1.96 -2.55 | -0.19 0.21 -0.33 | 0.00 0.00 | -1.69 -1.68", "O5 | 2.72 -1.50 2.15 | 0.02 0.30 -0.09 | 0.00 0.01 | -1.43 -1.46", "O6 | 1.23 -2.62 -0.06 | -0.07 -0.11 0.06 | 0.00 0.00 | -1.43 -1.45", "O7 | -0.11 -1.61 2.25 | 0.04 -0.34 0.30 | 0.00 0.00 | -1.45 -1.46", "Si2 | -3.90 2.36 -2.12 | 0.01 0.03 -0.16 | 0.00 0.00 | 3.33 3.35", "Si3 | -1.43 2.60 -4.02 | -0.02 0.07 -0.06 | 0.00 0.00 | 3.33 3.35", "O8 | -3.79 3.57 -1.09 | -0.05 -0.05 -0.02 | 0.00 0.00 | -1.67 -1.67", "O9 | -4.75 2.71 -3.42 | -0.12 0.16 -0.04 | 0.00 0.00 | -1.67 -1.67", "Si4 | -6.26 2.64 -4.07 | -0.08 0.00 -0.02 | 0.00 0.00 | 3.35 3.35"]}, "curves_in_HSE06": {"columns": "x | Q in u½Å | the cell's energy in eV above its own minimum, of Hf_Si–v_O(+2) | of Hf_Si–v_O(+1). Brackets mark a point that the curve leaves out, as one charge's electrons are changing their state there or before it, and a dash one that wasn't obtained.", "points": ["-0.25 | -2.53 | 2.676 | 4.580", "-0.20 | -2.04 | 1.460 | 3.288", "-0.14 | -1.47 | 0.633 | 2.368", "-0.10 | -1.06 | 0.287 | 1.949", "0.00 | 0.00 | 0.000 | 1.456", "0.10 | 1.03 | 0.153 | 1.373", "0.20 | 2.06 | 0.476 | 1.413", "0.30 | 3.09 | 0.845 | 1.437", "0.40 | 4.11 | 1.205 | 1.374", "0.50 | 5.14 | 1.535 | 1.202", "0.60 | 6.17 | 1.844 | 0.934", "0.70 | 7.20 | 2.154 | 0.617", "0.80 | 8.23 | 2.497 | 0.313", "0.90 | 9.26 | 2.904 | 0.087", "1.00 | 10.28 | 3.398 | 0.000", "1.13 | 11.62 | 4.186 | 0.176", "1.24 | 12.73 | 4.954 | 0.617", "1.35 | 13.90 | (5.915) | 1.409", "1.47 | 15.12 | (7.145) | 2.603"]}, "host_crystal": {"primitive_cell_Å": ["4.9192 0.0000 0.0000", "-2.4596 4.2602 0.0000", "0.0000 0.0000 5.4160"], "supercell_matrix": [[-2, 1, 0], [-2, -3, 0], [2, 1, 2]], "nearest_image_Å": 13, "means_over_directions_in_r²SCAN": {"optical_permittivity": 2.4, "static_permittivity": 4.5, "mean_longitudinal_optical_phonon_meV": 124}, "masses_of_one_band_and_valley_in_HSE06": {"electron": {"density_of_states": 0.49, "harmonic_mean": 0.49}, "hole": {"density_of_states": 4.2, "harmonic_mean": 3.0}}}, "notes_on_the_results": {"notes_with_values_in_HSE06_unless_they_name_another_method": ["This Hf_Si–v_O(+2) lies 0.73 eV above the lowest that was found at that charge, and so is metastable. The level between the two charges' lowest states is at 3.95 eV from the valence band's edge.", "At the other charge's structure Hf_Si–v_O(+2) has a lower electronic state than the one whose values are given: by 0.06 eV in r²SCAN (net spin 0 μB).", "Hf_Si–v_O(+1) is never the lowest charge (a negative U), by at least 0.71 eV: +2 and 0 are equal at 3.24 eV from the valence band's edge.", "In HSE06, DD-r²SCAN, HISS and r²SCAN the bound on the electron's barrier holds only on this straight line. Two parabolas with the mean relaxation energy would cross at under half that height, so a bent path may be far lower.", "In HSE06, HISS and r²SCAN an atom moves by over 0.6 Å, so one straight vibration describes the change only roughly.", "In DD-r²SCAN a curve has a hump between the minima, so the straight line is a poor path, and its barriers, phonon energies and cross-sections may be far off.", "A level that involves a strongly relaxed state can depend on the cell. "]}, "run_times": ["HSE06 relaxation and search for lower electronic states in our DFT code (143 atoms): 18 s on one H100.", "HSE06 relaxation and search for lower electronic states in our DFT code, 3 runs (143 atoms): 22 to 29 s each on one H200.", "HSE06 in our DFT code: both charges' relaxations, the points of both curves, and the searches for lower electronic states (143 atoms): 172 s on one H200.", "HSE06 relaxation of the perfect supercell, and band edges in the primitive cell, in our DFT code (144 atoms): 15 s on one H200.", "HSE06 electron–phonon couplings with the band edges in our DFT code (143 atoms): 99 s on one H200.", "DD-r²SCAN in our DFT code: both charges' relaxations, the points of both curves, and the searches for lower electronic states (143 atoms): 256 s on one H200.", "DD-r²SCAN relaxation of the perfect supercell, and band edges in the primitive cell, in our DFT code (144 atoms): 14 s on one H200.", "HISS in our DFT code: both charges' relaxations, the points of both curves, and the searches for lower electronic states (143 atoms): 255 s on one H200.", "HISS relaxation of the perfect supercell, and band edges in the primitive cell, in our DFT code (144 atoms): 24 s on one H200.", "r²SCAN in our DFT code: both charges' relaxations, the points of both curves, and the searches for lower electronic states (143 atoms): 764 s on 32 vCPUs (AMD EPYC).", "r²SCAN relaxation of the perfect supercell, and band edges in the primitive cell, in our DFT code (144 atoms): 10 s on 32 vCPUs (AMD EPYC)."]}